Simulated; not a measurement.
{"material": "amorphous SiO₂/largely crystalline HfO₂ with an oxide layer of 75% Yb and 25% In", "family": "dipole layers between amorphous silica and largely crystalline hafnia", "design": {"dopant": "Yb", "codopant": "In", "share": 25}, "added_cations_1e14_per_cm2": {"In": 1.81, "Yb": 5.44}, "method": "Learned potentials made this structure. NEP89 quenched the two films, and PET-MAD relaxed them, and then, with every mass set to 25 u, melted the middle of the stack at 5000 K, held it at 3200 K for 4.5 ps, cooled it to 1400 K in 9 ps and then to 100 K, and relaxed it. r²SCAN in VASP at 420 eV (PAW, Γ point, dipole correction) then relaxed it for up to 12 steps, towards 0.12 eV/Å. Atoms tagged 0 stayed where the potentials put them, and those tagged 2 moved as one body. A threshold shift is the vacuum step of a blank, which is the same stack with a layer of HfO₂, less this stack's. The learned potential is poor for open 4f shells, so it melted Lu in place of Yb, and only the DFT relaxation tells the two apart. There Yb is trivalent, with its 4f electrons held in the core, so their levels are left out of the gap. Our DFT code has no PAW file of Eu, Gd or Yb with 4f in the core, so VASP calculated these cells. The undoped ones are our DFT code's.", "check_against_measurements": "This method missed its check: for six elements, differences between mean shifts were 0.32 V off, where 0.25 was allowed and predicting no change gives 0.44. That supports a large change's direction, and not its size. The other quantities are unchecked. No measured shift was compared for In. No measured shift was compared for Yb.", "limits": "There is no silicon channel, gate metal or fixed charge, and the layer was put at the interface by hand. The potentials have no explicit long-range electrostatics. PET-MAD's energies favour large dipoles more than r²SCAN's do, so it probably exaggerates differences between layers. The slab's free faces can set its gap. The melt's height is fixed by an assumed volume for each oxide, which the added thickness mostly repeats.", "note": "This is one small glass. Its step scatters from glass to glass by 0.6 to 1.2 V, depending on the layer, so only the mean of many is a prediction. A state's shares are of its weight inside VASP's PAW spheres, and another division would give other shares.", "zero_of_the_shifts": "The blank only adds HfO₂ to HfO₂, which should shift nothing, yet its vacuum step lies 0.26 ± 0.05 V from that of the stack with no layer, for an unknown cause. So the zero of these shifts is unsure by about that much, and those from the blank were mostly more negative than the measured ones. This layer's mean shift is negative from the blank and positive from the stack with no layer, so the calculation doesn't show which way it moves a threshold.", "threshold_shift_of_all_cells_V": {"mean": -0.165, "standard_error": 0.072, "cells": 125, "mean_from_the_stack_with_no_layer": 0.103}, "r2SCAN": {"vacuum_step_hafnia_less_silica_eV": -1.428, "slab_gap_eV": 3.373, "highest_filled_state_shares": {"O": 0.89, "Si": 0.0, "Hf": 0.1, "Yb": 0.02, "In": 0.0}, "lowest_empty_state_shares": {"O": 0.41, "Si": 0.02, "Hf": 0.09, "Yb": 0.11, "In": 0.38}, "threshold_shift_V": -0.516, "largest_force_left_eV_per_angstrom": 0.118, "dopants": {"In": {"effective_coordination_number": 4.58, "oxygen_bond_angstrom": 2.097, "share_of_its_oxygens_on_Si": 0.44, "share_of_its_oxygens_on_Hf": 0.56}, "Yb": {"effective_coordination_number": 5.24, "oxygen_bond_angstrom": 2.219, "share_of_its_oxygens_on_Si": 0.54, "share_of_its_oxygens_on_Hf": 0.58}}, "Si_O_Si_bridges": 39, "oxygens_on_one_Si": 18, "O_O_bonds": 0}, "structure_from_the_learned_potentials": {"cell_angstrom": [10.5, 10.5, 29.0], "elements": "O O O O O Si Si O Si Si Si Si O O O O O O Si O O O Si O Si Si O Si Si O O O O O O Si O O O O Si O O O O Si Si Si O O O Si Si Si O O O O O O O Si O O O Si O O Si Si O O Hf Hf O Hf Hf O Hf O O O O O Hf O O O O Hf O O Hf Hf Hf Hf Hf O Hf O O Hf Hf O O O O O O O O Hf O O Hf O Hf O O O O O Hf O O Hf O O O O O Hf O O O O Hf O Hf O O O Hf O O O Yb In Yb O O Yb In Yb O O O O O O O Yb Yb O", "tags": "11100010101011010011110001001100010111001110101101010011110111000111000021212112221112111112212111112221211122222222222121111112212221112112122211111111111111111111", "positions_angstrom": [[7.33, 0.717, 9.83], [1.171, 7.89, 9.713], [8.534, 3.677, 13.544], [3.056, 2.138, 5.33], [9.836, 2.84, 7.623], [6.588, 8.017, 8.58], [7.877, 6.632, 11.058], [6.633, 6.939, 7.376], [2.727, 8.218, 9.368], [5.746, 5.693, 6.888], [6.947, 10.272, 16.48], [9.728, 3.36, 6.069], [9.239, 9.608, 10.529], [2.157, 7.384, 12.744], [7.892, 8.933, 8.425], [1.758, 2.402, 12.236], [4.562, 0.267, 6.498], [6.863, 2.815, 7.563], [7.271, 3.993, 12.534], [9.799, 1.263, 11.982], [6.573, 10.407, 13.385], [6.749, 7.255, 10.013], [1.737, 2.535, 6.164], [1.404, 1.349, 7.24], [3.181, 6.99, 6.743], [0.406, 6.453, 9.936], [0.522, 5.616, 8.572], [4.098, 9.515, 7.364], [10.067, 10.085, 11.818], [4.104, 9.416, 13.024], [2.936, 9.624, 8.516], [5.341, 8.984, 8.254], [10.031, 4.957, 6.194], [1.144, 10.353, 11.445], [1.696, 6.51, 6.342], [0.867, 1.499, 11.308], [3.608, 8.2, 10.728], [2.888, 4.826, 13.084], [3.284, 7.019, 8.378], [5.412, 4.876, 8.249], [5.025, 0.288, 12.986], [0.61, 1.811, 9.731], [7.164, 2.411, 11.935], [1.871, 3.975, 6.933], [4.313, 1.259, 14.056], [6.883, 3.196, 5.968], [1.664, 5.78, 12.609], [7.567, 6.393, 16.054], [3.531, 8.483, 6.242], [9.931, 2.162, 15.115], [0.426, 2.668, 5.208], [3.636, 8.009, 12.332], [5.512, 3.273, 8.363], [0.095, 1.511, 8.196], [9.372, 6.69, 10.371], [7.59, 5.03, 11.331], [1.228, 5.605, 11.06], [8.323, 0.125, 15.709], [6.562, 4.777, 5.839], [5.129, 0.811, 11.444], [7.84, 7.418, 12.45], [8.467, 10.199, 9.218], [9.449, 0.382, 8.098], [4.343, 6.039, 6.163], [8.344, 2.953, 5.361], [6.337, 1.633, 10.742], [5.614, 2.777, 9.873], [5.94, 4.338, 13.338], [0.892, 5.282, 7.034], [4.426, 1.811, 6.121], [4.299, 2.592, 7.544], [5.72, 2.302, 5.273], [7.343, 1.882, 23.362], [0.204, 8.822, 19.535], [2.09, 0.738, 23.781], [9.703, 5.922, 18.066], [3.842, 1.889, 23.361], [3.239, 6.735, 15.196], [10.039, 4.236, 14.949], [2.087, 5.992, 23.789], [0.339, 3.142, 21.782], [9.09, 8.432, 23.73], [2.334, 4.332, 20.17], [8.527, 5.072, 16.023], [3.828, 8.811, 19.494], [5.594, 0.738, 23.784], [3.982, 0.365, 18.706], [7.738, 6.807, 17.632], [4.088, 3.775, 15.459], [7.323, 0.531, 19.64], [9.057, 4.567, 19.926], [0.337, 5.667, 21.974], [3.837, 7.142, 23.359], [2.041, 7.244, 16.643], [9.09, 9.8, 22.252], [3.744, 2.083, 19.684], [7.206, 7.989, 19.424], [5.524, 4.63, 20.182], [7.215, 3.647, 19.609], [8.846, 9.742, 20.192], [9.087, 5.99, 23.792], [0.339, 1.885, 23.362], [5.591, 9.803, 22.256], [5.814, 9.603, 20.173], [5.589, 5.994, 23.788], [0.284, 5.66, 13.498], [2.765, 7.152, 19.75], [4.098, 3.258, 18.143], [7.342, 0.417, 21.964], [5.589, 3.18, 23.736], [9.091, 3.177, 23.744], [2.089, 9.806, 22.252], [2.086, 8.433, 23.725], [0.339, 8.393, 21.772], [7.34, 7.139, 23.361], [0.339, 0.42, 21.966], [9.089, 4.549, 22.269], [7.349, 3.14, 21.783], [5.586, 8.434, 23.731], [3.261, 8.681, 17.492], [3.84, 8.394, 21.773], [7.008, 3.965, 17.731], [2.193, 3.492, 17.178], [8.598, 2.007, 19.358], [2.019, 9.639, 20.179], [4.489, 5.49, 14.289], [2.286, 1.406, 16.126], [7.344, 8.389, 21.774], [3.839, 5.666, 21.976], [0.988, 8.834, 15.614], [3.843, 0.42, 21.968], [5.59, 4.554, 22.266], [2.092, 3.18, 23.736], [7.285, 9.709, 18.033], [0.639, 7.295, 18.288], [5.912, 1.957, 19.793], [0.338, 7.141, 23.358], [9.684, 9.535, 13.26], [3.74, 5.555, 19.409], [9.088, 0.733, 23.782], [5.36, 7.228, 19.254], [7.342, 5.666, 21.975], [2.087, 4.553, 22.265], [3.842, 3.142, 21.779], [2.815, 5.447, 17.575], [1.883, 2.146, 18.803], [10.207, 7.678, 14.378], [2.73, 2.628, 14.072], [3.939, 0.012, 16.569], [0.273, 4.107, 17.821], [1.479, 3.822, 15.3], [0.246, 0.291, 16.235], [5.606, 3.138, 16.633], [0.078, 2.907, 19.614], [0.203, 6.228, 16.085], [6.101, 6.269, 15.392], [4.834, 7.048, 12.893], [5.838, 9.288, 15.821], [9.08, 7.259, 19.618], [8.238, 7.605, 15.174], [0.047, 10.189, 18.162], [8.471, 1.333, 13.785], [6.52, 8.224, 13.913], [5.978, 1.109, 16.723]]}, "structure_after_r2SCAN": {"cell_angstrom": [10.5, 10.5, 29.0], "elements": "O O O O O Si Si O Si Si Si Si O O O O O O Si O O O Si O Si Si O Si Si O O O O O O Si O O O O Si O O O O Si Si Si O O O Si Si Si O O O O O O O Si O O O Si O O Si Si O O Hf Hf O Hf Hf O Hf O O O O O Hf O O O O Hf O O Hf Hf Hf Hf Hf O Hf O O Hf Hf O O O O O O O O Hf O O Hf O Hf O O O O O Hf O O Hf O O O O O Hf O O O O Hf O Hf O O O Hf O O O Yb In Yb O O Yb In Yb O O O O O O O Yb Yb O", "tags": "11100010101011010011110001001100010111001110101101010011110111000111000021212112221112111112212111112221211122222222222121111112212221112112122211111111111111111111", "positions_angstrom": [[7.297, 0.707, 9.794], [1.156, 7.906, 9.691], [8.507, 3.689, 13.485], [3.056, 2.138, 5.33], [9.836, 2.84, 7.623], [6.588, 8.017, 8.58], [7.893, 6.616, 11.03], [6.633, 6.939, 7.376], [2.715, 8.224, 9.353], [5.746, 5.693, 6.888], [6.95, 10.248, 16.266], [9.728, 3.36, 6.069], [9.225, 9.633, 10.515], [2.128, 7.383, 12.647], [7.892, 8.933, 8.425], [1.889, 2.36, 12.117], [4.562, 0.267, 6.498], [6.863, 2.815, 7.563], [7.251, 3.979, 12.479], [9.866, 1.305, 11.913], [6.598, 10.355, 13.217], [6.751, 7.277, 10.028], [1.737, 2.535, 6.164], [1.404, 1.349, 7.24], [3.181, 6.99, 6.743], [0.399, 6.467, 9.908], [0.522, 5.616, 8.572], [4.098, 9.515, 7.364], [10.086, 10.117, 11.773], [4.11, 9.382, 12.988], [2.936, 9.624, 8.516], [5.341, 8.984, 8.254], [10.031, 4.957, 6.194], [1.165, 10.336, 11.385], [1.696, 6.51, 6.342], [0.932, 1.488, 11.241], [3.621, 8.225, 10.684], [2.862, 4.828, 12.97], [3.284, 7.019, 8.378], [5.412, 4.876, 8.249], [5.04, 0.25, 12.917], [0.649, 1.828, 9.691], [7.167, 2.388, 11.889], [1.871, 3.975, 6.933], [4.377, 1.21, 14.033], [6.883, 3.196, 5.968], [1.635, 5.777, 12.538], [7.465, 6.39, 15.96], [3.531, 8.483, 6.242], [9.916, 2.178, 14.983], [0.426, 2.668, 5.208], [3.618, 7.988, 12.276], [5.512, 3.273, 8.363], [0.095, 1.511, 8.196], [9.359, 6.695, 10.31], [7.564, 5.023, 11.277], [1.218, 5.592, 10.991], [8.311, 0.118, 15.495], [6.562, 4.777, 5.839], [5.082, 0.807, 11.387], [7.945, 7.374, 12.447], [8.454, 10.206, 9.202], [9.449, 0.382, 8.098], [4.343, 6.039, 6.163], [8.344, 2.953, 5.361], [6.312, 1.619, 10.711], [5.604, 2.789, 9.871], [5.9, 4.288, 13.267], [0.892, 5.282, 7.034], [4.426, 1.811, 6.121], [4.299, 2.592, 7.544], [5.72, 2.302, 5.273], [7.29, 2.031, 23.03], [0.159, 8.927, 19.255], [2.038, 0.888, 23.449], [9.659, 6.014, 17.866], [3.79, 2.038, 23.029], [3.216, 6.752, 15.015], [10.018, 4.249, 14.882], [2.034, 6.142, 23.457], [0.287, 3.291, 21.45], [9.038, 8.581, 23.398], [2.239, 4.522, 19.88], [8.506, 5.143, 15.892], [3.781, 8.91, 19.196], [5.542, 0.888, 23.452], [3.958, 0.443, 18.388], [7.62, 6.767, 17.542], [3.985, 3.771, 15.307], [7.264, 0.616, 19.299], [9.005, 4.671, 19.62], [0.285, 5.817, 21.642], [3.785, 7.292, 23.027], [1.977, 7.328, 16.41], [9.038, 9.949, 21.92], [3.722, 2.105, 19.409], [7.158, 8.064, 19.216], [5.506, 4.767, 19.877], [7.158, 3.736, 19.303], [8.804, 9.886, 19.889], [9.035, 6.14, 23.46], [0.287, 2.034, 23.03], [5.539, 9.952, 21.924], [5.766, 9.737, 19.867], [5.537, 6.144, 23.456], [0.236, 5.644, 13.384], [2.701, 7.284, 19.443], [4.068, 3.343, 17.925], [7.29, 0.566, 21.632], [5.537, 3.33, 23.404], [9.038, 3.326, 23.412], [2.037, 9.955, 21.92], [2.034, 8.583, 23.393], [0.286, 8.543, 21.44], [7.288, 7.288, 23.029], [0.286, 0.57, 21.634], [9.037, 4.698, 21.937], [7.297, 3.289, 21.451], [5.534, 8.584, 23.399], [3.22, 8.76, 17.196], [3.788, 8.544, 21.44], [6.944, 3.986, 17.431], [2.178, 3.637, 16.992], [8.519, 2.107, 19.061], [1.982, 9.782, 19.871], [4.425, 5.468, 14.156], [2.24, 1.352, 15.832], [7.292, 8.538, 21.442], [3.786, 5.816, 21.644], [0.932, 8.814, 15.355], [3.791, 0.57, 21.636], [5.537, 4.704, 21.934], [2.039, 3.329, 23.404], [7.29, 9.666, 17.786], [0.588, 7.398, 18.032], [5.868, 2.057, 19.518], [0.286, 7.29, 23.026], [9.678, 9.611, 13.22], [3.695, 5.684, 19.167], [9.036, 0.883, 23.45], [5.286, 7.353, 19.021], [7.289, 5.816, 21.643], [2.034, 4.702, 21.933], [3.789, 3.291, 21.447], [2.758, 5.54, 17.351], [1.862, 2.258, 18.569], [10.045, 7.634, 14.223], [2.692, 2.552, 13.996], [3.936, 0.036, 16.27], [0.215, 4.18, 17.543], [1.45, 3.852, 15.138], [0.239, 0.29, 15.946], [5.552, 3.099, 16.388], [0.002, 2.954, 19.306], [0.152, 6.28, 15.891], [6.025, 6.243, 15.26], [4.83, 7.009, 12.769], [5.807, 9.312, 15.598], [9.061, 7.403, 19.369], [8.121, 7.647, 15.127], [0.016, 10.298, 17.892], [8.472, 1.347, 13.654], [6.471, 8.194, 13.783], [6.035, 1.101, 16.597]]}, "run_times": ["melt and quench of 2 cells with the learned potential PET-MAD, 64 runs (164 atoms): 4,088 to 6,541 s each on 4 vCPUs (AMD EPYC).", "r²SCAN relaxation in VASP, 127 runs (164 atoms): 902 to 9,894 s each on 16 vCPUs (AMD EPYC, Intel Xeon).", "HSE06 single point in VASP, 4 runs (164 atoms): 1,234 to 2,274 s each on 16 vCPUs (AMD EPYC).", "r²SCAN relaxation in VASP, with no result as it passed its time limit: 24,004 s on 16 vCPUs (AMD EPYC)."]}